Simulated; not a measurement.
{"formula": "Ni2(SeO3)(SeO4)", "space_group": "Cm", "property": "effective masses", "method": {"name": "r²SCAN+U+rVV10 without spin–orbit coupling or phonons, as the bare bands' conductivity masses, averaged over each edge's carriers at 300 K", "program": "The DFT code and BoltzTraP2 26.3.1"}, "notes": ["The layers lie in the ab plane.", "A carrier's mass is the harmonic mean over directions.", "The distance to the next band is the least at one k-point, among the states within 0.1 eV of the edge.", "The moments are held in their order, which a real crystal may have lost at 300 K. Another order, even of nearly the same energy, can halve or double a heavy mass.", "These masses can depend strongly on the U, and with the same U two codes differed by a quarter in one of our tests. Real carriers in such a crystal may hop as small polarons, which are left out.", "Coordinates of k are in the reciprocal axes of the conventional cell.", "The remaining notes are on the crystal's structure and ground state.", "In our tests on oxides of divalent Mn or Ni, the gap in r²SCAN with a U was mostly too narrow, by up to 1.8 eV.", "r²SCAN+U+rVV10 can choose the wrong magnetic order, or give one to a crystal that really has none."], "caution": "Some of these results are doubtful; see the notes after them.", "values": {"electron_mass_mₑ": 4.5, "electron_masses_by_direction_mₑ": {"at 20° from the normal to the ab plane": 2.7, "along b": 4.6, "at 20° from a": 13}, "electron_mass_within_layers_mₑ": 6.1, "electron_density_of_states_mass_mₑ": 6.9, "effective_density_of_conduction_states_at_300_K_per_cm3": 4.5e+20, "conduction_bottom_at": "zone-boundary point k = (0.5, 0.5, −0.5)", "distance_to_the_next_conduction_band_of_its_spin_eV": 0.21, "hole_mass_mₑ": 6.3, "hole_masses_by_direction_mₑ": {"along b": 5.6, "at 15° from the normal to the ab plane": 6.1, "at 15° from a": 7.8}, "hole_mass_within_layers_mₑ": 6.4, "hole_density_of_states_mass_mₑ": 7.6, "effective_density_of_valence_states_at_300_K_per_cm3": 5.2e+20, "valence_top_at": "near k = (0.18, 0.42, 0.33)", "distance_to_the_next_valence_band_of_its_spin_eV": 0.03}, "structure": {"cell": {"a": 5.786, "b": 8.47, "c": 6.969, "beta": 94.07}, "sites": [["Ni", "4b", 0, 0.1882, 0], ["Se", "2a", 0.2399, 0, 0.2815], ["Se", "2a", 0.755, 0, 0.7218], ["O", "2a", 0.041, 0, 0.7846], ["O", "2a", 0.6744, 0, 0.498], ["O", "2a", 0.9586, 0, 0.1792], ["O", "4b", 0.1822, 0.3361, 0.8378], ["O", "4b", 0.3143, 0.1614, 0.1509]], "relaxed_in": "r²SCAN+U+rVV10 (U = 2.4 eV on Ni)", "starting_structure": "a calculated one from the Alexandria database"}, "ground_state": {"method": "r²SCAN+U+rVV10", "program": "dft", "energy_above_hull_meV_per_atom": 147, "magnetic_order": "antiferromagnetic"}, "notes_on_the_results": {"notes": ["The valence band comes within 0.02 eV of its top at a point near k = (0.19, 0.45, 0.32) too."], "on_the_method": {"known_error": "We have no test on magnets or on bands as narrow as its electrons' and holes', whose masses depend strongly on the functional and the U, and whose real carriers often hop as small polarons."}}, "run_times": {"this_property": ["r²SCAN+U+rVV10 single point with band energies, 6 runs (11 atoms, 240 k-points, spin-polarised): from 31 s (bands at 1 k-point) to 79 s (bands at 320 k-points) on 16 vCPUs (AMD EPYC), summing to 5.3 min.", "BoltzTraP2, band interpolation and Boltzmann transport (11 atoms, 10 bands, 675 irreducible k-points): 18 s on 4 vCPUs (AMD EPYC).", "Together these used 86 vCPU-minutes."]}}